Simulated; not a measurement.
{"material": "amorphous B₀.₉Ga₀.₁O₁.₅ on 4H-SiC", "family": "amorphous insulators on GaN and silicon carbide", "design": {"channel": "4H-SiC", "host": "B", "guest": "Ga", "share": 0.1, "nitrogen": 0}, "what": "one periodic stack of amorphous B₀.₉Ga₀.₁O₁.₅ and 4H-SiC(0001), with two interfaces", "formula": "Ga5B45C120H24O87Si120", "method": "Quenched from the melt with the learned potential PET-MAD, and partly relaxed in r²SCAN with the channel's inner planes held. The barriers use this stack's line-up, HSE06 edges for the channel, and dielectric-dependent PBE0 edges for the vibrating glass. The channel is two mirrored halves, whose backs are capped with hydrogen and face each other across a gap.", "check_against_measurements": {"summary": "Barriers for holes were compared with 18 photoemission values from three groups, mostly of simple oxides on GaN. A change of insulator within one group's values was 0.63 eV off, against 1.03 eV for predicting no change, but among the metal oxides alone it was hardly better than predicting no change. Barriers for electrons failed the same check (1.6 eV off, no better than no change), and oxynitrides, the interface's own dipole and the other properties are unchecked.", "properties": {"barrier for holes": {"bar": "missed, with an error in a change of 0.63 eV, where 0.5 was allowed and predicting no change gives 1.03", "least_change_taken_as_resolved": "0.65 eV"}}, "failed": {"barrier for electrons": "an error in a change of 1.63 eV, against a bar of 0.50 and 1.60 for predicting no change"}}, "known_limit": "Against 12 measured cases on GaN and SiC, ten of this method's conduction edges were within about 0.8 eV, as often high as low. MgO's was about 3 eV too low, and that of an oxide of Al and Ti 1.5 eV too high. So a change in the barrier for electrons between insulators was no better than predicting none.", "caveats": ["By our own rule, a cell is partly crystallised if its cations' strongest Bragg peak is over half a perfect crystal's. Glassy ones have 0.15 to 0.4 of it, and some lie between.", "The hybrid's gaps of these glasses can miss those of real films by about 2 eV either way. Silica's is 9.9 eV against a measured 8.9 (Afanas'ev and Stesmans, 2000), and MgO's barriers on GaN are 2.3 eV for holes and 0.1 for electrons, against a measured 1.2 and 2.8 (Supardan and colleagues, 2019)."], "quench_ps": 13.8, "partly_crystallised": false, "strongest_bragg_peak_of_the_cations": 0.156, "barriers_ev": {"electrons": 2.536, "holes": 3.79}, "r2scan_gap_at_one_k_point_ev": 2.861, "largest_force_left_ev_angstrom": 0.817, "structure_from_learned_potential": {"lattice_angstrom": [[9.228, 5.328, 0.0], [-9.228, 5.328, 0.0], [0.0, 0.0, 46.725]], "sites_fractional": [["Si", 0.9989, 0.4993, 0.5869], ["Si", 0.1658, 0.8286, 0.5871], ["Si", 0.9949, 0.0033, 0.5844], ["Si", 0.1748, 0.3398, 0.5867], ["Si", 0.3369, 0.6682, 0.5874], ["Si", 0.3155, 0.1561, 0.5876], ["Si", 0.5056, 0.5078, 0.5864], ["Si", 0.6686, 0.8405, 0.5855], ["Si", 0.5009, 0.0016, 0.5863], ["Si", 0.6617, 0.3325, 0.5877], ["Si", 0.8279, 0.6659, 0.5854], ["Si", 0.8348, 0.1701, 0.585], ["C", 0.167, 0.6652, 0.5735], ["C", 0.3309, 0.9988, 0.5741], ["C", 0.1625, 0.1679, 0.572], ["C", 0.3386, 0.5047, 0.5727], ["C", 0.4996, 0.8358, 0.5729], ["C", 0.4917, 0.3297, 0.5754], ["C", 0.6669, 0.6713, 0.5717], ["C", 0.8324, 0.0037, 0.5712], ["C", 0.666, 0.1695, 0.573], ["C", 0.8304, 0.4989, 0.5736], ["C", 0.9995, 0.8338, 0.5741], ["C", 0.0043, 0.3363, 0.5733], ["Si", 0.1668, 0.6662, 0.533], ["Si", 0.3329, 0.9998, 0.533], ["Si", 0.1662, 0.1674, 0.5322], ["Si", 0.3345, 0.5011, 0.5327], ["Si", 0.4997, 0.8335, 0.5327], ["Si", 0.4978, 0.3322, 0.5335], ["Si", 0.6662, 0.6674, 0.5321], ["Si", 0.8331, 0.0007, 0.5317], ["Si", 0.6664, 0.1673, 0.5327], ["Si", 0.8327, 0.4994, 0.5329], ["Si", 0.0, 0.8331, 0.5329], ["Si", 0.0013, 0.3341, 0.5328], ["C", 0.1667, 0.5, 0.5193], ["C", 0.3333, 0.8333, 0.5193], ["C", 0.1667, 1.0, 0.5193], ["C", 0.3333, 0.3333, 0.5193], ["C", 0.5, 0.6667, 0.5193], ["C", 0.5, 0.1667, 0.5193], ["C", 0.6667, 0.5, 0.5193], ["C", 0.8333, 0.8333, 0.5193], ["C", 0.6667, 1.0, 0.5193], ["C", 0.8333, 0.3333, 0.5193], ["C", 0.0, 0.6667, 0.5193], ["C", 0.0, 0.1667, 0.5193], ["Si", 0.1667, 0.5, 0.4787], ["Si", 0.3333, 0.8333, 0.4787], ["Si", 0.1667, 1.0, 0.4787], ["Si", 0.3333, 0.3333, 0.4787], ["Si", 0.5, 0.6667, 0.4787], ["Si", 0.5, 0.1667, 0.4787], ["Si", 0.6667, 0.5, 0.4787], ["Si", 0.8333, 0.8333, 0.4787], ["Si", 0.6667, 1.0, 0.4787], ["Si", 0.8333, 0.3333, 0.4787], ["Si", 0.0, 0.6667, 0.4787], ["Si", 0.0, 0.1667, 0.4787], ["C", 0.1667, 0.6667, 0.4652], ["C", 0.3333, 0.0, 0.4652], ["C", 0.1667, 0.1667, 0.4652], ["C", 0.3333, 0.5, 0.4652], ["C", 0.5, 0.8333, 0.4652], ["C", 0.5, 0.3333, 0.4652], ["C", 0.6667, 0.6667, 0.4652], ["C", 0.8333, 0.0, 0.4652], ["C", 0.6667, 0.1667, 0.4652], ["C", 0.8333, 0.5, 0.4652], ["C", 0.0, 0.8333, 0.4652], ["C", 0.0, 0.3333, 0.4652], ["Si", 0.1667, 0.6667, 0.4248], ["Si", 0.3333, 0.0, 0.4248], ["Si", 0.1667, 0.1667, 0.4248], ["Si", 0.3333, 0.5, 0.4248], ["Si", 0.5, 0.8333, 0.4248], ["Si", 0.5, 0.3333, 0.4248], ["Si", 0.6667, 0.6667, 0.4248], ["Si", 0.8333, 0.0, 0.4248], ["Si", 0.6667, 0.1667, 0.4248], ["Si", 0.8333, 0.5, 0.4248], ["Si", 0.0, 0.8333, 0.4248], ["Si", 0.0, 0.3333, 0.4248], ["C", 1.0, 0.5, 0.4115], ["C", 0.1667, 0.8333, 0.4115], ["C", 0.0, 0.0, 0.4115], ["C", 0.1667, 0.3333, 0.4115], ["C", 0.3333, 0.6667, 0.4115], ["C", 0.3333, 0.1667, 0.4115], ["C", 0.5, 0.5, 0.4115], ["C", 0.6667, 0.8333, 0.4115], ["C", 0.5, 1.0, 0.4115], ["C", 0.6667, 0.3333, 0.4115], ["C", 0.8333, 0.6667, 0.4115], ["C", 0.8333, 0.1667, 0.4115], ["Si", 1.0, 0.5, 0.371], ["Si", 0.1667, 0.8333, 0.371], ["Si", 0.0, 0.0, 0.371], ["Si", 0.1667, 0.3333, 0.371], ["Si", 0.3333, 0.6667, 0.371], ["Si", 0.3333, 0.1667, 0.371], ["Si", 0.5, 0.5, 0.371], ["Si", 0.6667, 0.8333, 0.371], ["Si", 0.5, 1.0, 0.371], ["Si", 0.6667, 0.3333, 0.371], ["Si", 0.8333, 0.6667, 0.371], ["Si", 0.8333, 0.1667, 0.371], ["C", 0.1667, 0.6667, 0.3575], ["C", 0.3333, 0.0, 0.3575], ["C", 0.1667, 0.1667, 0.3575], ["C", 0.3333, 0.5, 0.3575], ["C", 0.5, 0.8333, 0.3575], ["C", 0.5, 0.3333, 0.3575], ["C", 0.6667, 0.6667, 0.3575], ["C", 0.8333, 0.0, 0.3575], ["C", 0.6667, 0.1667, 0.3575], ["C", 0.8333, 0.5, 0.3575], ["C", 0.0, 0.8333, 0.3575], ["C", 0.0, 0.3333, 0.3575], ["H", 0.1667, 0.6667, 0.3346], ["H", 0.3333, 0.0, 0.3346], ["H", 0.1667, 0.1667, 0.3346], ["H", 0.3333, 0.5, 0.3346], ["H", 0.5, 0.8333, 0.3346], ["H", 0.5, 0.3333, 0.3346], ["H", 0.6667, 0.6667, 0.3346], ["H", 0.8333, 0.0, 0.3346], ["H", 0.6667, 0.1667, 0.3346], ["H", 0.8333, 0.5, 0.3346], ["H", 0.0, 0.8333, 0.3346], ["H", 0.0, 0.3333, 0.3346], ["Si", 0.0095, 0.5041, 0.9986], ["Si", 0.1713, 0.8407, 0.0002], ["Si", 0.0035, 0.0022, 0.0034], ["Si", 0.1604, 0.3233, 0.9992], ["Si", 0.3343, 0.6741, 0.9977], ["Si", 0.3421, 0.1742, 0.0001], ["Si", 0.5011, 0.4968, 0.9988], ["Si", 0.6641, 0.8402, 0.9992], ["Si", 0.5047, 0.0011, 0.0017], ["Si", 0.6731, 0.3336, 0.0004], ["Si", 0.8399, 0.6789, 0.9996], ["Si", 0.8324, 0.1715, 0.0017], ["C", 0.1691, 0.6712, 0.0132], ["C", 0.3391, 0.0058, 0.0134], ["C", 0.1712, 0.1671, 0.0143], ["C", 0.3307, 0.4986, 0.0102], ["C", 0.4998, 0.8331, 0.0146], ["C", 0.5077, 0.3371, 0.0141], ["C", 0.6667, 0.6705, 0.0113], ["C", 0.835, 0.0033, 0.0134], ["C", 0.6679, 0.1684, 0.0155], ["C", 0.8397, 0.5071, 0.0113], ["C", 0.0038, 0.8375, 0.0149], ["C", 0.0023, 0.3354, 0.0137], ["Si", 0.1672, 0.6672, 0.0534], ["Si", 0.3345, 0.0012, 0.0538], ["Si", 0.1679, 0.1671, 0.0544], ["Si", 0.3324, 0.4998, 0.0525], ["Si", 0.4995, 0.8326, 0.0541], ["Si", 0.5015, 0.3338, 0.054], ["Si", 0.6661, 0.6671, 0.053], ["Si", 0.8329, 0.0003, 0.0541], ["Si", 0.6665, 0.1669, 0.0548], ["Si", 0.8348, 0.5017, 0.0531], ["Si", 0.0007, 0.8336, 0.0546], ["Si", 0.0009, 0.3342, 0.0539], ["C", 0.1667, 0.5, 0.0672], ["C", 0.3333, 0.8333, 0.0672], ["C", 0.1667, 1.0, 0.0672], ["C", 0.3333, 0.3333, 0.0672], ["C", 0.5, 0.6667, 0.0672], ["C", 0.5, 0.1667, 0.0672], ["C", 0.6667, 0.5, 0.0672], ["C", 0.8333, 0.8333, 0.0672], ["C", 0.6667, 1.0, 0.0672], ["C", 0.8333, 0.3333, 0.0672], ["C", 0.0, 0.6667, 0.0672], ["C", 0.0, 0.1667, 0.0672], ["Si", 0.1667, 0.5, 0.1078], ["Si", 0.3333, 0.8333, 0.1078], ["Si", 0.1667, 1.0, 0.1078], ["Si", 0.3333, 0.3333, 0.1078], ["Si", 0.5, 0.6667, 0.1078], ["Si", 0.5, 0.1667, 0.1078], ["Si", 0.6667, 0.5, 0.1078], ["Si", 0.8333, 0.8333, 0.1078], ["Si", 0.6667, 1.0, 0.1078], ["Si", 0.8333, 0.3333, 0.1078], ["Si", 0.0, 0.6667, 0.1078], ["Si", 0.0, 0.1667, 0.1078], ["C", 0.1667, 0.6667, 0.1213], ["C", 0.3333, 0.0, 0.1213], ["C", 0.1667, 0.1667, 0.1213], ["C", 0.3333, 0.5, 0.1213], ["C", 0.5, 0.8333, 0.1213], ["C", 0.5, 0.3333, 0.1213], ["C", 0.6667, 0.6667, 0.1213], ["C", 0.8333, 0.0, 0.1213], ["C", 0.6667, 0.1667, 0.1213], ["C", 0.8333, 0.5, 0.1213], ["C", 0.0, 0.8333, 0.1213], ["C", 0.0, 0.3333, 0.1213], ["Si", 0.1667, 0.6667, 0.1617], ["Si", 0.3333, 0.0, 0.1617], ["Si", 0.1667, 0.1667, 0.1617], ["Si", 0.3333, 0.5, 0.1617], ["Si", 0.5, 0.8333, 0.1617], ["Si", 0.5, 0.3333, 0.1617], ["Si", 0.6667, 0.6667, 0.1617], ["Si", 0.8333, 0.0, 0.1617], ["Si", 0.6667, 0.1667, 0.1617], ["Si", 0.8333, 0.5, 0.1617], ["Si", 0.0, 0.8333, 0.1617], ["Si", 0.0, 0.3333, 0.1617], ["C", 1.0, 0.5, 0.175], ["C", 0.1667, 0.8333, 0.175], ["C", 0.0, 0.0, 0.175], ["C", 0.1667, 0.3333, 0.175], ["C", 0.3333, 0.6667, 0.175], ["C", 0.3333, 0.1667, 0.175], ["C", 0.5, 0.5, 0.175], ["C", 0.6667, 0.8333, 0.175], ["C", 0.5, 1.0, 0.175], ["C", 0.6667, 0.3333, 0.175], ["C", 0.8333, 0.6667, 0.175], ["C", 0.8333, 0.1667, 0.175], ["Si", 1.0, 0.5, 0.2155], ["Si", 0.1667, 0.8333, 0.2155], ["Si", 0.0, 0.0, 0.2155], ["Si", 0.1667, 0.3333, 0.2155], ["Si", 0.3333, 0.6667, 0.2155], ["Si", 0.3333, 0.1667, 0.2155], ["Si", 0.5, 0.5, 0.2155], ["Si", 0.6667, 0.8333, 0.2155], ["Si", 0.5, 1.0, 0.2155], ["Si", 0.6667, 0.3333, 0.2155], ["Si", 0.8333, 0.6667, 0.2155], ["Si", 0.8333, 0.1667, 0.2155], ["C", 0.1667, 0.6667, 0.229], ["C", 0.3333, 0.0, 0.229], ["C", 0.1667, 0.1667, 0.229], ["C", 0.3333, 0.5, 0.229], ["C", 0.5, 0.8333, 0.229], ["C", 0.5, 0.3333, 0.229], ["C", 0.6667, 0.6667, 0.229], ["C", 0.8333, 0.0, 0.229], ["C", 0.6667, 0.1667, 0.229], ["C", 0.8333, 0.5, 0.229], ["C", 0.0, 0.8333, 0.229], ["C", 0.0, 0.3333, 0.229], ["H", 0.1667, 0.6667, 0.2519], ["H", 0.3333, 0.0, 0.2519], ["H", 0.1667, 0.1667, 0.2519], ["H", 0.3333, 0.5, 0.2519], ["H", 0.5, 0.8333, 0.2519], ["H", 0.5, 0.3333, 0.2519], ["H", 0.6667, 0.6667, 0.2519], ["H", 0.8333, 0.0, 0.2519], ["H", 0.6667, 0.1667, 0.2519], ["H", 0.8333, 0.5, 0.2519], ["H", 0.0, 0.8333, 0.2519], ["H", 0.0, 0.3333, 0.2519], ["Ga", 0.5997, 0.4364, 0.8979], ["B", 0.2983, 0.8005, 0.7608], ["O", 0.3478, 0.8909, 0.8159], ["Ga", 0.3181, 0.3173, 0.6465], ["O", 0.8283, 0.1181, 0.726], ["O", 0.5046, 0.0057, 0.6212], ["B", 0.0162, 0.1364, 0.6786], ["B", 0.9555, 0.2396, 0.72], ["O", 0.1607, 0.2785, 0.8094], ["O", 0.4191, 0.0729, 0.8503], ["O", 0.1381, 0.9176, 0.8094], ["O", 0.6801, 0.4856, 0.7853], ["O", 0.074, 0.9193, 0.6526], ["Ga", 0.8135, 0.8834, 0.6476], ["B", 0.8297, 0.3887, 0.9053], ["O", 0.0257, 0.4871, 0.9644], ["B", 0.6727, 0.6262, 0.6348], ["B", 0.7347, 0.1029, 0.8292], ["O", 0.691, 0.3182, 0.9658], ["O", 0.806, 0.2824, 0.9249], ["O", 0.8824, 0.9704, 0.884], ["B", 0.0235, 0.9173, 0.7962], ["B", 0.2228, 0.8598, 0.8022], ["O", 0.2468, 0.8667, 0.6701], ["O", 0.1717, 0.8607, 0.9663], ["O", 0.6097, 0.3256, 0.7137], ["O", 0.0709, 0.4458, 0.8114], ["O", 0.3231, 0.3021, 0.709], ["O", 0.8185, 0.181, 0.9671], ["O", 0.9281, 0.4034, 0.8837], ["O", 0.9127, 0.3258, 0.6595], ["O", 0.1231, 0.2651, 0.9651], ["O", 0.5377, 0.5316, 0.6218], ["O", 0.3784, 0.7156, 0.6955], ["B", 0.5376, 0.62, 0.8688], ["O", 0.3097, 0.5126, 0.8291], ["B", 0.0111, 0.4592, 0.6489], ["O", 0.8669, 0.4811, 0.7574], ["O", 0.34, 0.4643, 0.6731], ["O", 0.9253, 0.8068, 0.7792], ["B", 0.7682, 0.9972, 0.7423], ["O", 0.9874, 0.3631, 0.7353], ["B", 0.3107, 0.9692, 0.6914], ["O", 0.9953, 0.4961, 0.6214], ["B", 0.8087, 0.2121, 0.6451], ["O", 0.1864, 0.7681, 0.7789], ["O", 0.8434, 0.9276, 0.7482], ["Ga", 0.2669, 0.8037, 0.9407], ["B", 0.8149, 0.8096, 0.7644], ["O", 0.5735, 0.1233, 0.8902], ["O", 0.175, 0.8162, 0.6218], ["O", 0.4812, 0.5249, 0.793], ["O", 0.1308, 0.1602, 0.6601], ["O", 0.6599, 0.8701, 0.9645], ["B", 0.731, 0.3986, 0.697], ["O", 0.0305, 0.1224, 0.922], ["O", 0.7203, 0.4192, 0.6686], ["B", 0.61, 0.3467, 0.6492], ["B", 0.596, 0.9417, 0.9511], ["B", 0.9202, 0.3619, 0.8114], ["O", 0.2551, 0.1223, 0.622], ["O", 0.5632, 0.6217, 0.8392], ["B", 0.3245, 0.4248, 0.702], ["O", 0.3353, 0.7002, 0.9637], ["O", 0.1096, 0.6525, 0.9247], ["B", 0.7994, 0.468, 0.7828], ["B", 0.1693, 0.4048, 0.8156], ["O", 0.6211, 0.6115, 0.888], ["B", 0.9054, 0.4299, 0.7344], ["B", 0.5483, 0.226, 0.7351], ["B", 0.3347, 0.1869, 0.7164], ["O", 0.4978, 0.4677, 0.9645], ["O", 0.2695, 0.0651, 0.699], ["B", 0.0609, 0.4285, 0.8915], ["O", 0.4059, 0.1835, 0.7405], ["B", 0.5528, 0.0166, 0.7538], ["O", 0.6591, 0.3321, 0.6224], ["B", 0.3261, 0.6401, 0.7216], ["B", 0.0823, 0.5277, 0.9366], ["B", 0.2881, 0.5287, 0.8605], ["B", 0.1114, 0.051, 0.6381], ["B", 0.4365, 0.3338, 0.9501], ["O", 0.3157, 0.5088, 0.723], ["O", 0.6059, 0.9679, 0.9228], ["O", 0.2863, 0.6915, 0.7435], ["O", 0.1013, 0.4317, 0.9195], ["B", 0.9499, 0.9878, 0.9089], ["O", 0.4285, 0.9645, 0.7028], ["O", 0.9312, 0.8654, 0.9225], ["O", 0.4098, 0.9391, 0.7602], ["O", 0.4515, 0.3267, 0.9224], ["B", 0.7706, 0.2637, 0.9525], ["O", 0.8661, 0.4519, 0.7078], ["B", 0.4591, 0.5541, 0.8196], ["O", 0.598, 0.0625, 0.8209], ["O", 0.1202, 0.551, 0.6659], ["B", 0.443, 0.8612, 0.6877], ["O", 0.8568, 0.2169, 0.8166], ["O", 0.5112, 0.8821, 0.6626], ["O", 0.5206, 0.9953, 0.967], ["O", 0.8012, 0.6611, 0.6201], ["O", 0.3538, 0.2039, 0.9657], ["O", 0.5407, 0.3096, 0.8678], ["O", 0.7793, 0.4785, 0.9075], ["O", 0.6834, 0.8627, 0.6196], ["B", 0.1617, 0.8639, 0.6478], ["O", 0.1514, 0.4463, 0.8682], ["Ga", 0.3027, 0.6047, 0.6569], ["B", 0.0579, 0.1405, 0.9502], ["O", 0.9871, 0.0147, 0.6197], ["B", 0.568, 0.0059, 0.6461], ["O", 0.0013, 0.9991, 0.9661], ["O", 0.8839, 0.0207, 0.6747], ["O", 0.0009, 0.0309, 0.8008], ["O", 0.6779, 0.6933, 0.7657], ["O", 0.0211, 0.1285, 0.8475], ["O", 0.836, 0.1716, 0.6194], ["B", 0.4551, 0.0091, 0.83], ["B", 0.9333, 0.8533, 0.9508], ["B", 0.8882, 0.0437, 0.8599], ["O", 0.6172, 0.1637, 0.7487], ["O", 0.0486, 0.2382, 0.6998], ["O", 0.6791, 0.1259, 0.6584], ["O", 0.471, 0.2968, 0.6561], ["O", 0.3552, 0.673, 0.6216], ["O", 0.84, 0.4266, 0.8069], ["O", 0.7599, 0.0228, 0.849], ["O", 0.3697, 0.9324, 0.9134], ["B", 0.5114, 0.1736, 0.8703], ["O", 0.8621, 0.7287, 0.9655], ["O", 0.6301, 0.9455, 0.7525], ["B", 0.0583, 0.1442, 0.8193], ["B", 0.6192, 0.5686, 0.7814], ["B", 0.5127, 0.0075, 0.9087], ["O", 0.4053, 0.6122, 0.8759], ["O", 0.6906, 0.6951, 0.6598], ["O", 0.2088, 0.358, 0.6208]]}, "structure_after_r2scan": {"lattice_angstrom": [[9.228, 5.328, 0.0], [-9.228, 5.328, 0.0], [0.0, 0.0, 46.725]], "sites_fractional": [["Si", 0.999, 0.4968, 0.5872], ["Si", 0.165, 0.826, 0.5865], ["Si", 0.9942, 1.0, 0.5843], ["Si", 0.1764, 0.3385, 0.5874], ["Si", 0.3366, 0.666, 0.5872], ["Si", 0.316, 0.1533, 0.5872], ["Si", 0.5054, 0.5047, 0.5864], ["Si", 0.6677, 0.8378, 0.5854], ["Si", 0.4995, 0.9985, 0.5863], ["Si", 0.6632, 0.3302, 0.5874], ["Si", 0.8281, 0.6641, 0.5854], ["Si", 0.8342, 0.1666, 0.5849], ["C", 0.1662, 0.6623, 0.5734], ["C", 0.3305, 0.9963, 0.5739], ["C", 0.1624, 0.1662, 0.5724], ["C", 0.3385, 0.5023, 0.5728], ["C", 0.4992, 0.8338, 0.5729], ["C", 0.4923, 0.3273, 0.5756], ["C", 0.6666, 0.669, 0.5718], ["C", 0.8321, 0.001, 0.5712], ["C", 0.6657, 0.1667, 0.5731], ["C", 0.8313, 0.4976, 0.5737], ["C", 0.9991, 0.8317, 0.5738], ["C", 0.0043, 0.3338, 0.5738], ["Si", 0.1667, 0.6655, 0.5329], ["Si", 0.3328, 0.9995, 0.5329], ["Si", 0.166, 0.1673, 0.5324], ["Si", 0.3345, 0.5006, 0.5327], ["Si", 0.4996, 0.8331, 0.5326], ["Si", 0.4978, 0.3317, 0.5335], ["Si", 0.6661, 0.6671, 0.5321], ["Si", 0.8331, 0.0002, 0.5317], ["Si", 0.6664, 0.1667, 0.5327], ["Si", 0.8331, 0.4993, 0.5329], ["Si", 0.9998, 0.8326, 0.5328], ["Si", 0.0016, 0.3338, 0.533], ["C", 0.1667, 0.5, 0.5193], ["C", 0.3333, 0.8333, 0.5193], ["C", 0.1667, 1.0, 0.5193], ["C", 0.3333, 0.3333, 0.5193], ["C", 0.5, 0.6667, 0.5193], ["C", 0.5, 0.1667, 0.5193], ["C", 0.6667, 0.5, 0.5193], ["C", 0.8333, 0.8333, 0.5193], ["C", 0.6667, 1.0, 0.5193], ["C", 0.8333, 0.3333, 0.5193], ["C", 0.0, 0.6667, 0.5193], ["C", 0.0, 0.1667, 0.5193], ["Si", 0.1667, 0.5, 0.4787], ["Si", 0.3333, 0.8333, 0.4787], ["Si", 0.1667, 1.0, 0.4787], ["Si", 0.3333, 0.3333, 0.4787], ["Si", 0.5, 0.6667, 0.4787], ["Si", 0.5, 0.1667, 0.4787], ["Si", 0.6667, 0.5, 0.4787], ["Si", 0.8333, 0.8333, 0.4787], ["Si", 0.6667, 1.0, 0.4787], ["Si", 0.8333, 0.3333, 0.4787], ["Si", 0.0, 0.6667, 0.4787], ["Si", 0.0, 0.1667, 0.4787], ["C", 0.1667, 0.6667, 0.4652], ["C", 0.3333, 0.0, 0.4652], ["C", 0.1667, 0.1667, 0.4652], ["C", 0.3333, 0.5, 0.4652], ["C", 0.5, 0.8333, 0.4652], ["C", 0.5, 0.3333, 0.4652], ["C", 0.6667, 0.6667, 0.4652], ["C", 0.8333, 0.0, 0.4652], ["C", 0.6667, 0.1667, 0.4652], ["C", 0.8333, 0.5, 0.4652], ["C", 0.0, 0.8333, 0.4652], ["C", 0.0, 0.3333, 0.4652], ["Si", 0.1667, 0.6667, 0.4248], ["Si", 0.3333, 0.0, 0.4248], ["Si", 0.1667, 0.1667, 0.4248], ["Si", 0.3333, 0.5, 0.4248], ["Si", 0.5, 0.8333, 0.4248], ["Si", 0.5, 0.3333, 0.4248], ["Si", 0.6667, 0.6667, 0.4248], ["Si", 0.8333, 0.0, 0.4248], ["Si", 0.6667, 0.1667, 0.4248], ["Si", 0.8333, 0.5, 0.4248], ["Si", 0.0, 0.8333, 0.4248], ["Si", 0.0, 0.3333, 0.4248], ["C", 1.0, 0.5, 0.4115], ["C", 0.1667, 0.8333, 0.4115], ["C", 0.0, 0.0, 0.4115], ["C", 0.1667, 0.3333, 0.4115], ["C", 0.3333, 0.6667, 0.4115], ["C", 0.3333, 0.1667, 0.4115], ["C", 0.5, 0.5, 0.4115], ["C", 0.6667, 0.8333, 0.4115], ["C", 0.5, 1.0, 0.4115], ["C", 0.6667, 0.3333, 0.4115], ["C", 0.8333, 0.6667, 0.4115], ["C", 0.8333, 0.1667, 0.4115], ["Si", 1.0, 0.5, 0.371], ["Si", 0.1667, 0.8333, 0.371], ["Si", 0.0, 0.0, 0.371], ["Si", 0.1667, 0.3333, 0.371], ["Si", 0.3333, 0.6667, 0.371], ["Si", 0.3333, 0.1667, 0.371], ["Si", 0.5, 0.5, 0.371], ["Si", 0.6667, 0.8333, 0.371], ["Si", 0.5, 1.0, 0.371], ["Si", 0.6667, 0.3333, 0.371], ["Si", 0.8333, 0.6667, 0.371], ["Si", 0.8333, 0.1667, 0.371], ["C", 0.1667, 0.6667, 0.3575], ["C", 0.3333, 0.0, 0.3575], ["C", 0.1667, 0.1667, 0.3575], ["C", 0.3333, 0.5, 0.3575], ["C", 0.5, 0.8333, 0.3575], ["C", 0.5, 0.3333, 0.3575], ["C", 0.6667, 0.6667, 0.3575], ["C", 0.8333, 0.0, 0.3575], ["C", 0.6667, 0.1667, 0.3575], ["C", 0.8333, 0.5, 0.3575], ["C", 0.0, 0.8333, 0.3575], ["C", 0.0, 0.3333, 0.3575], ["H", 0.1667, 0.6667, 0.3346], ["H", 0.3333, 0.0, 0.3346], ["H", 0.1667, 0.1667, 0.3346], ["H", 0.3333, 0.5, 0.3346], ["H", 0.5, 0.8333, 0.3346], ["H", 0.5, 0.3333, 0.3346], ["H", 0.6667, 0.6667, 0.3346], ["H", 0.8333, 0.0, 0.3346], ["H", 0.6667, 0.1667, 0.3346], ["H", 0.8333, 0.5, 0.3346], ["H", 0.0, 0.8333, 0.3346], ["H", 0.0, 0.3333, 0.3346], ["Si", 0.0049, 0.4994, 0.9985], ["Si", 0.1646, 0.8364, 0.0012], ["Si", 0.0024, 0.0006, 0.0037], ["Si", 0.1591, 0.322, 0.9996], ["Si", 0.3311, 0.6723, 0.9978], ["Si", 0.3391, 0.1721, 0.0008], ["Si", 0.4987, 0.4944, 0.9984], ["Si", 0.6623, 0.837, 0.9987], ["Si", 0.5029, 0.9988, 0.0013], ["Si", 0.6708, 0.3315, 0.0005], ["Si", 0.8391, 0.6751, 0.9995], ["Si", 0.8305, 0.1689, 0.0016], ["C", 0.1652, 0.6685, 0.013], ["C", 0.3349, 0.0014, 0.0126], ["C", 0.1698, 0.1662, 0.015], ["C", 0.3296, 0.498, 0.01], ["C", 0.4982, 0.831, 0.0143], ["C", 0.5056, 0.3351, 0.0141], ["C", 0.6653, 0.6678, 0.0106], ["C", 0.8328, 0.0009, 0.013], ["C", 0.6654, 0.1659, 0.0154], ["C", 0.8373, 0.5039, 0.0115], ["C", 0.0006, 0.8351, 0.0155], ["C", 0.0004, 0.3331, 0.0137], ["Si", 0.1663, 0.6666, 0.0534], ["Si", 0.334, 0.0004, 0.0536], ["Si", 0.1677, 0.1669, 0.0547], ["Si", 0.3322, 0.4998, 0.0525], ["Si", 0.4994, 0.8323, 0.054], ["Si", 0.5014, 0.3336, 0.054], ["Si", 0.6658, 0.6666, 0.0528], ["Si", 0.8324, 0.9999, 0.0539], ["Si", 0.666, 0.1664, 0.0547], ["Si", 0.8345, 0.501, 0.0531], ["Si", 0.0, 0.8332, 0.0549], ["Si", 0.0004, 0.3336, 0.0539], ["C", 0.1667, 0.5, 0.0672], ["C", 0.3333, 0.8333, 0.0672], ["C", 0.1667, 1.0, 0.0672], ["C", 0.3333, 0.3333, 0.0672], ["C", 0.5, 0.6667, 0.0672], ["C", 0.5, 0.1667, 0.0672], ["C", 0.6667, 0.5, 0.0672], ["C", 0.8333, 0.8333, 0.0672], ["C", 0.6667, 1.0, 0.0672], ["C", 0.8333, 0.3333, 0.0672], ["C", 0.0, 0.6667, 0.0672], ["C", 0.0, 0.1667, 0.0672], ["Si", 0.1667, 0.5, 0.1078], ["Si", 0.3333, 0.8333, 0.1078], ["Si", 0.1667, 1.0, 0.1078], ["Si", 0.3333, 0.3333, 0.1078], ["Si", 0.5, 0.6667, 0.1078], ["Si", 0.5, 0.1667, 0.1078], ["Si", 0.6667, 0.5, 0.1078], ["Si", 0.8333, 0.8333, 0.1078], ["Si", 0.6667, 1.0, 0.1078], ["Si", 0.8333, 0.3333, 0.1078], ["Si", 0.0, 0.6667, 0.1078], ["Si", 0.0, 0.1667, 0.1078], ["C", 0.1667, 0.6667, 0.1213], ["C", 0.3333, 0.0, 0.1213], ["C", 0.1667, 0.1667, 0.1213], ["C", 0.3333, 0.5, 0.1213], ["C", 0.5, 0.8333, 0.1213], ["C", 0.5, 0.3333, 0.1213], ["C", 0.6667, 0.6667, 0.1213], ["C", 0.8333, 0.0, 0.1213], ["C", 0.6667, 0.1667, 0.1213], ["C", 0.8333, 0.5, 0.1213], ["C", 0.0, 0.8333, 0.1213], ["C", 0.0, 0.3333, 0.1213], ["Si", 0.1667, 0.6667, 0.1617], ["Si", 0.3333, 0.0, 0.1617], ["Si", 0.1667, 0.1667, 0.1617], ["Si", 0.3333, 0.5, 0.1617], ["Si", 0.5, 0.8333, 0.1617], ["Si", 0.5, 0.3333, 0.1617], ["Si", 0.6667, 0.6667, 0.1617], ["Si", 0.8333, 0.0, 0.1617], ["Si", 0.6667, 0.1667, 0.1617], ["Si", 0.8333, 0.5, 0.1617], ["Si", 0.0, 0.8333, 0.1617], ["Si", 0.0, 0.3333, 0.1617], ["C", 1.0, 0.5, 0.175], ["C", 0.1667, 0.8333, 0.175], ["C", 0.0, 0.0, 0.175], ["C", 0.1667, 0.3333, 0.175], ["C", 0.3333, 0.6667, 0.175], ["C", 0.3333, 0.1667, 0.175], ["C", 0.5, 0.5, 0.175], ["C", 0.6667, 0.8333, 0.175], ["C", 0.5, 1.0, 0.175], ["C", 0.6667, 0.3333, 0.175], ["C", 0.8333, 0.6667, 0.175], ["C", 0.8333, 0.1667, 0.175], ["Si", 1.0, 0.5, 0.2155], ["Si", 0.1667, 0.8333, 0.2155], ["Si", 0.0, 0.0, 0.2155], ["Si", 0.1667, 0.3333, 0.2155], ["Si", 0.3333, 0.6667, 0.2155], ["Si", 0.3333, 0.1667, 0.2155], ["Si", 0.5, 0.5, 0.2155], ["Si", 0.6667, 0.8333, 0.2155], ["Si", 0.5, 1.0, 0.2155], ["Si", 0.6667, 0.3333, 0.2155], ["Si", 0.8333, 0.6667, 0.2155], ["Si", 0.8333, 0.1667, 0.2155], ["C", 0.1667, 0.6667, 0.229], ["C", 0.3333, 0.0, 0.229], ["C", 0.1667, 0.1667, 0.229], ["C", 0.3333, 0.5, 0.229], ["C", 0.5, 0.8333, 0.229], ["C", 0.5, 0.3333, 0.229], ["C", 0.6667, 0.6667, 0.229], ["C", 0.8333, 0.0, 0.229], ["C", 0.6667, 0.1667, 0.229], ["C", 0.8333, 0.5, 0.229], ["C", 0.0, 0.8333, 0.229], ["C", 0.0, 0.3333, 0.229], ["H", 0.1667, 0.6667, 0.2519], ["H", 0.3333, 0.0, 0.2519], ["H", 0.1667, 0.1667, 0.2519], ["H", 0.3333, 0.5, 0.2519], ["H", 0.5, 0.8333, 0.2519], ["H", 0.5, 0.3333, 0.2519], ["H", 0.6667, 0.6667, 0.2519], ["H", 0.8333, 0.0, 0.2519], ["H", 0.6667, 0.1667, 0.2519], ["H", 0.8333, 0.5, 0.2519], ["H", 0.0, 0.8333, 0.2519], ["H", 0.0, 0.3333, 0.2519], ["Ga", 0.5791, 0.4043, 0.8953], ["B", 0.3092, 0.7738, 0.76], ["O", 0.3375, 0.8308, 0.818], ["Ga", 0.3215, 0.294, 0.6462], ["O", 0.8917, 0.073, 0.7368], ["O", 0.4962, 0.9982, 0.6212], ["B", 0.0134, 0.1257, 0.6791], ["B", 0.9615, 0.2058, 0.7249], ["O", 0.136, 0.1993, 0.8128], ["O", 0.4062, 0.0383, 0.8462], ["O", 0.1155, 0.8361, 0.815], ["O", 0.649, 0.4067, 0.7907], ["O", 0.072, 0.9104, 0.6527], ["Ga", 0.8076, 0.8767, 0.6475], ["B", 0.8049, 0.3476, 0.9016], ["O", 0.0162, 0.48, 0.964], ["B", 0.672, 0.6208, 0.6349], ["B", 0.7197, 0.0315, 0.8336], ["O", 0.6864, 0.315, 0.9658], ["O", 0.7775, 0.2551, 0.9242], ["O", 0.8733, 0.9303, 0.8925], ["B", 0.9975, 0.8341, 0.803], ["B", 0.2148, 0.8051, 0.8038], ["O", 0.2306, 0.838, 0.6701], ["O", 0.1401, 0.8463, 0.9653], ["O", 0.6194, 0.2673, 0.7081], ["O", 0.0472, 0.3671, 0.8106], ["O", 0.3364, 0.2818, 0.7119], ["O", 0.8139, 0.1778, 0.9671], ["O", 0.9021, 0.3453, 0.8815], ["O", 0.906, 0.3134, 0.6592], ["O", 0.1221, 0.2635, 0.9654], ["O", 0.5371, 0.5244, 0.6221], ["O", 0.3828, 0.6869, 0.6931], ["B", 0.515, 0.585, 0.8666], ["O", 0.2824, 0.4409, 0.8297], ["B", 0.0101, 0.4444, 0.6486], ["O", 0.8287, 0.4307, 0.7577], ["O", 0.3431, 0.4342, 0.6735], ["O", 0.8948, 0.7191, 0.7876], ["B", 0.7944, 0.9446, 0.7482], ["O", 0.9592, 0.3188, 0.7385], ["B", 0.2982, 0.9371, 0.6915], ["O", 0.9955, 0.4892, 0.6218], ["B", 0.8036, 0.1993, 0.6447], ["O", 0.1939, 0.7463, 0.7769], ["O", 0.8404, 0.8485, 0.7535], ["Ga", 0.2489, 0.7868, 0.94], ["B", 0.7963, 0.7277, 0.7698], ["O", 0.5517, 0.0961, 0.8877], ["O", 0.171, 0.8099, 0.6211], ["O", 0.4506, 0.4474, 0.7941], ["O", 0.127, 0.1493, 0.6604], ["O", 0.6504, 0.8618, 0.964], ["B", 0.7407, 0.3758, 0.6952], ["O", 0.0422, 0.1093, 0.9235], ["O", 0.7284, 0.4171, 0.6684], ["B", 0.6177, 0.3387, 0.6491], ["B", 0.5844, 0.9302, 0.9507], ["B", 0.8969, 0.2794, 0.8112], ["O", 0.254, 0.1166, 0.6221], ["O", 0.537, 0.5839, 0.8368], ["B", 0.3294, 0.3979, 0.7025], ["O", 0.3253, 0.7007, 0.9638], ["O", 0.0992, 0.6351, 0.9231], ["B", 0.7688, 0.3946, 0.7843], ["B", 0.1449, 0.3271, 0.8169], ["O", 0.6033, 0.5816, 0.8853], ["B", 0.8885, 0.3953, 0.7354], ["B", 0.5602, 0.1763, 0.7308], ["B", 0.3455, 0.1615, 0.7161], ["O", 0.4909, 0.4609, 0.9642], ["O", 0.2682, 0.0426, 0.6986], ["B", 0.0353, 0.3811, 0.8911], ["O", 0.4247, 0.1494, 0.7382], ["B", 0.5741, 0.9752, 0.7537], ["O", 0.6664, 0.3282, 0.6221], ["B", 0.3271, 0.6147, 0.7191], ["B", 0.0648, 0.5096, 0.9356], ["B", 0.2621, 0.4712, 0.8604], ["B", 0.1061, 0.0403, 0.6383], ["B", 0.4316, 0.3263, 0.9504], ["O", 0.3146, 0.483, 0.7224], ["O", 0.5844, 0.9467, 0.9219], ["O", 0.2872, 0.6707, 0.7404], ["O", 0.0754, 0.4067, 0.9191], ["B", 0.9728, 0.9669, 0.9135], ["O", 0.4097, 0.9236, 0.7033], ["O", 0.0, 0.8644, 0.9246], ["O", 0.4344, 0.9016, 0.7628], ["O", 0.4453, 0.3131, 0.9228], ["B", 0.758, 0.2525, 0.9524], ["O", 0.8709, 0.4398, 0.7088], ["B", 0.4311, 0.4927, 0.8194], ["O", 0.5849, 0.9944, 0.8254], ["O", 0.125, 0.5239, 0.6656], ["B", 0.4338, 0.8311, 0.6863], ["O", 0.841, 0.1381, 0.8192], ["O", 0.5075, 0.8706, 0.6619], ["O", 0.5167, 0.992, 0.9665], ["O", 0.8009, 0.6591, 0.6202], ["O", 0.3481, 0.1977, 0.9662], ["O", 0.4955, 0.2696, 0.8663], ["O", 0.762, 0.4433, 0.8992], ["O", 0.6796, 0.8572, 0.6196], ["B", 0.1543, 0.8493, 0.6476], ["O", 0.1275, 0.3867, 0.869], ["Ga", 0.2958, 0.5578, 0.6525], ["B", 0.0671, 0.134, 0.9519], ["O", 0.9844, 0.0067, 0.6198], ["B", 0.5608, 0.9944, 0.6458], ["O", 0.0179, 0.0006, 0.9677], ["O", 0.8792, 0.0128, 0.675], ["O", 0.9766, 0.9485, 0.8073], ["O", 0.6572, 0.6153, 0.7685], ["O", 0.0024, 0.06, 0.8525], ["O", 0.834, 0.1595, 0.6194], ["B", 0.4426, 0.9546, 0.8311], ["B", 0.0034, 0.8376, 0.9533], ["B", 0.8726, 0.984, 0.8665], ["O", 0.6318, 0.1151, 0.7441], ["O", 0.0444, 0.2246, 0.7007], ["O", 0.6736, 0.1145, 0.6578], ["O", 0.478, 0.2801, 0.656], ["O", 0.3532, 0.6678, 0.6215], ["O", 0.8124, 0.3363, 0.805], ["O", 0.7433, 0.9583, 0.855], ["O", 0.3515, 0.9234, 0.9143], ["B", 0.4842, 0.1395, 0.8675], ["O", 0.8754, 0.7216, 0.9656], ["O", 0.6542, 0.9075, 0.7548], ["B", 0.0355, 0.0677, 0.8244], ["B", 0.591, 0.4899, 0.7841], ["B", 0.4934, 0.9884, 0.9082], ["O", 0.3793, 0.5685, 0.8741], ["O", 0.6882, 0.6889, 0.6599], ["O", 0.2194, 0.3597, 0.6219]]}, "definitions": "The barrier for holes is the channel's valence edge less the insulator's, and that for electrons is the insulator's conduction edge less the channel's. By our own rule, the glass's valence edge passes over one filled level for every 20 anions, which in oxides usually puts it 0.2 to 0.7 eV under the highest, and with nitrogen can put it further. Its conduction edge passes over up to as many empty levels that are spread over fewer than ten atoms.", "run_times": ["r²SCAN and HSE06 on the channel's crystal (8 atoms): 8 s on 16 vCPUs (Intel Xeon).", "melt, quench and vibrations of the glass with PET-MAD, 6 runs (130 atoms): 2,469 to 3,295 s each on 4 vCPUs (AMD EPYC).", "r²SCAN relaxation of the glass in the DFT code, 6 runs (130 atoms): 175 to 1,091 s each on 16 vCPUs (AMD EPYC, Intel Xeon).", "levels of the glass in the DFT code, once with HSE06 and twice with dielectric-dependent PBE0, 6 runs (130 atoms): 273 to 951 s each on 16 vCPUs (AMD EPYC, Intel Xeon).", "melt and quench of the insulator on the channel with PET-MAD, 10 runs (305 atoms): 729 to 2,109 s each on 16 vCPUs (AMD EPYC, Intel Xeon).", "r²SCAN relaxation of the stack in the DFT code, 10 runs (401 atoms): 238 to 690 s each on 16 vCPUs (Intel Xeon)."]}